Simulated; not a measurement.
{"formula": "EuRuGe", "space_group": "P4/nmm", "property": "band gap", "method": {"name": "HSE06, without phonons or spin–orbit coupling", "program": "dft", "known_error": "In our tests HSE06 closed several narrow gaps, of up to 0.3 eV, and an optical one of 0.75 eV. A zero can also be false where the real crystal has a lower symmetry."}, "notes": ["The remaining notes are on the crystal's structure and ground state.", "r²SCAN puts Eu's filled 4f levels too high, which narrows the gap of a compound of divalent Eu or closes it, and its volume can be 5% too small.", "r²SCAN can choose the wrong magnetic order in a metal."], "values": {"band_gap_eV": 0.0}, "structure": {"origin_choice": 2, "cell": {"a": 4.34, "c": 6.837}, "sites": [["Eu", "2c", 0.25, 0.25, 0.3183], ["Ru", "2a", 0.75, 0.25, 0], ["Ge", "2c", 0.25, 0.25, 0.8213]], "relaxed_in": "r²SCAN", "starting_structure": "a calculated one from the Open Quantum Materials Database"}, "ground_state": {"method": "r²SCAN", "program": "dft", "energy_above_hull_meV_per_atom": 0, "band_gap_eV": 0.0, "magnetic_order": "ferromagnetic"}, "notes_on_the_results": {"notes": ["It isn't counted as a half-metal in HSE06: the minority spin has a gap of 0.17 eV, but the Fermi level lies at or beyond its lower edge."]}, "run_times": {"this_property": ["HSE06 single point with band energies, 2 runs (6 atoms, 108 k-points, bands at 11 k-points, spin-polarised): 88 s to 1.9 min each on 16 vCPUs (Intel Xeon).", "PBEsol+U single point, 2 runs (6 atoms, 32 k-points, spin-polarised): 5 to 8 s each on 4 vCPUs (Intel Xeon).", "PBEsol+U search for the lowest filling of the orbitals (6 atoms, 32 k-points, spin-polarised, light settings): 13 s on 4 vCPUs (Intel Xeon).", "Together these used 56 vCPU-minutes."]}}